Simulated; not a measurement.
{"subject": "Diffusion of Cu along the Σ9 (114)[1-10] symmetric tilt boundary of Mo (bcc)", "series": ["Solutes and the host's own atoms diffusing along the Σ9 (114)[1-10] symmetric tilt boundary of Mo (bcc), in which the moving element changes", "Diffusion of Cu along grain boundaries of Mo (bcc), in which the boundary changes", "Diffusion of Cu along the Σ9 (114)[1-10] symmetric tilt boundary of metals, in which the host changes"], "method": "Plane-wave PAW r²SCAN, at a cutoff of 450 eV, with no spin–orbit coupling, zero-point energy, tunnelling or entropy. The periodic cell has 144 sites and one defect, 8.9 Å from its images. Its size is fixed, as are the atoms at its second boundary, 13.6 Å away. The perfect crystal's cell has 128 sites, and meshes that are about as dense. A learned potential proposed the defect's forms and the hops between them, some of several atoms at once, within about 4.5 Å of the boundary. An optimiser of ours then relaxed on r²SCAN's forces the forms that might be lowest, and the forms and saddles of the lowest routes, aiming at 0.03 eV/Å, on 5 k-points and with a Gaussian smearing of 0.25 eV. Those runs had no spin. It passed by those of the host's hops that the potential, corrected by the case's DFT results, put about 0.3 eV or more under their route's top. Hops in which atoms pass from site to site in a ring round the cell were left out. Each relaxed hop was traced from end to end, in steps that move no atom by more than about 1 Å, so a short one may have no points but its ends and its top. No frequencies were calculated. Each energy is a single point on 24 k-points, with a search for lower electronic states, extrapolated from a smearing of 0.15 eV. There the program solves a few k-points and interpolates to the rest, and the search's trials take a coarser mesh. The other methods are such single points on r²SCAN's deciding structures, on 24 k-points, scaled to their own volume of Mo: PBEsol (360 eV, lengths × 0.9932) and RPBE (360 eV, lengths × 1.008). Lengths, charges and moments are r²SCAN's. A route is a chain of hops that carries Cu on without end, at least partly along the named direction, and its migration barrier is its highest point over that defect's lowest form. A guest and its vacancy or extra atom travel together, within about half the cell's width, so routes on which they part are left out. Each activation energy counts from the lowest state in its own cell, so where the boundary binds the mover it can have a higher one than the crystal and still carry more. An activation energy adds the cost of forming that defect from the lowest state of Cu in the same cell, with the host's atoms taken from or given to the perfect crystal.", "known_errors": "In random cases without a gap, a second search, twice as hard and on another potential, changed the easiest direction's value by 0.03 eV on average (2% of the mean value), and by over 0.1 eV in 4 of 32, and the other direction's by 0.02 eV on average (1% of the mean value), and by over 0.1 eV in 3 of 32. In tests, mostly of metals' grain boundaries, a new search in a cell of about twice the area changed the easiest direction's value by 0.15 eV on average (8% of the mean value), and by over 0.1 eV in 7 of 12, and the other direction's by 0.13 eV on average (6% of the mean value), and by over 0.1 eV in 3 of 11. One ordered boundary or interface at 0 K isn't a real one, which is more disordered and has many routes.", "lab_check": "This sort missed its lab check, of activation energies in metals. Differences between guests in one metal were off by 0.41 eV, or 148% of their measured size. Differences between metals' self-diffusion were off by 0.50 eV, or 54% of their measured size. Most guests' measurements are of the triple product, which includes segregation, and were compared with the route's top over the guest in the perfect crystal. The median of three of our higher-energy boundaries stood for a polycrystal. Each was taken in its easiest direction, though a real polycrystal needs the harder ones too.", "clean_boundary": {"method": "r²SCAN", "crystal": "bcc", "sigma": 9, "disorientation_deg": 38.94, "energy_J_m2": 2.092, "excess_volume_A": 0.28, "work_of_separation_J_m2": 4.62, "roomiest_hole_radius_A": 2.16, "roomiest_hole_radius_in_the_bulk_A": 1.76, "repeat_in_coincidence_cells": 1, "found_by": "A search of 4,079 trials on interatomic potentials, ranked by the learned PET-MAD, varied the grains' slide, the boundary's number of atoms and its repeat, at the crystal's composition. r²SCAN relaxed the lowest candidates, and this is the lowest of those that ended soundly, or the simplest that ties with it."}, "in_the_perfect_crystal": [{"defect": "Cu on a site", "searched": {"PET-MAD": {"starts": 5, "forms": 1}, "r²SCAN": {"forms": 1}}, "forms": [{"form": "A", "Cu": {"neighbours_A": {"Mo": [2.74, 2.74, 2.75, 2.75, 2.75, 2.75, 2.75, 2.75, 3.1, 3.1, 3.1, 3.1, 3.1, 3.1]}, "next_atom_beyond_those_A": 4.45, "Voronoi_volume_A3": 15.7, "from_the_nearest_Mo_site_A": 0.0, "Bader_charge_e": -0.36}, "over_the_lowest_form_eV": {"r²SCAN": 0.0}}], "lowest_form_over_the_lowest_state_of_Cu_here_eV": {"r²SCAN": 0.0, "PBEsol": 0.0, "RPBE": 0.0}}, {"defect": "Cu in place of Mo, with one Mo vacancy", "searched": {"PET-MAD": {"starts": 25, "forms": 7, "paths": 16}, "r²SCAN": {"forms": 2, "paths": 2, "further_tops_looked_at": 1}}, "forms": [{"form": "A", "Cu": {"neighbours_A": {"Mo": [2.71, 2.71, 2.71, 2.76, 2.76, 2.76, 2.85, 3.02, 3.02, 3.02, 3.17, 3.17, 3.17]}, "next_atom_beyond_those_A": 4.34, "Voronoi_volume_A3": 17.2, "from_the_nearest_Mo_site_A": 0.11, "Bader_charge_e": -0.36}, "emptiest_Mo_site_before_it_was_emptied": {"neighbours_A": {"Mo": [2.73, 2.73, 2.73, 2.73, 2.73, 2.73, 2.73, 2.73, 3.15, 3.15, 3.15, 3.15, 3.15, 3.15]}, "next_atom_beyond_those_A": 4.46, "Voronoi_volume_A3": 15.6}, "nearest_atom_to_that_site_now_A": 2.61, "Cu_to_that_A": 2.61, "over_the_lowest_form_eV": {"r²SCAN": 0.0}}, {"form": "B", "Cu": {"neighbours_A": {"Mo": [2.73, 2.73, 2.73, 2.73, 2.74, 2.74, 2.74, 2.75, 3.09, 3.09, 3.09, 3.09, 3.11]}, "next_atom_beyond_those_A": 4.43, "Voronoi_volume_A3": 15.9, "from_the_nearest_Mo_site_A": 0.0, "Bader_charge_e": -0.45}, "emptiest_Mo_site_before_it_was_emptied": {"neighbours_A": {"Mo": [2.73, 2.73, 2.73, 2.73, 2.73, 2.73, 2.73, 2.73, 3.15, 3.15, 3.15, 3.15, 3.15, 3.15]}, "next_atom_beyond_those_A": 4.46, "Voronoi_volume_A3": 15.6}, "nearest_atom_to_that_site_now_A": 2.71, "Cu_to_that_A": 3.15, "over_the_lowest_form_eV": {"r²SCAN": 0.34}}], "lowest_form_over_the_lowest_state_of_Cu_here_eV": {"r²SCAN": 2.88, "PBEsol": 2.83, "RPBE": 2.59}, "main_hops": [{"hop": 1, "between_forms": ["A", "A"], "atoms_that_move_A": [["Cu", 2.5]], "Cu_at_the_top": {"neighbours_A": {"Mo": [2.63, 2.63, 2.63, 2.63, 2.63, 2.63]}, "next_atom_beyond_those_A": 3.38, "Voronoi_volume_A3": 19.0, "Bader_charge_e": -0.28}, "top_over_its_two_ends_eV": {"r²SCAN": [0.58, 0.58]}, "top_over_the_lowest_form_eV": {"r²SCAN": 0.58}}, {"hop": 2, "between_forms": ["A", "B"], "atoms_that_move_A": [["Mo", 2.65]], "Mo_at_the_top": {"neighbours_A": {"Mo": [2.6, 2.61, 2.71, 2.71, 2.71], "Cu": [2.65]}, "next_atom_beyond_those_A": 3.18, "Voronoi_volume_A3": 19.1, "Bader_charge_e": 0.17}, "top_over_its_two_ends_eV": {"r²SCAN": [1.35, 1.01]}, "top_over_the_lowest_form_eV": {"r²SCAN": 1.35}}], "lowest_route_in_any_direction": {"hops_in_a_repeat": 5, "repeat_A": 2.74, "highest_hop": 2, "migration_barrier_eV": {"r²SCAN": 1.35, "PBEsol": 1.23, "RPBE": 1.21}}}, {"defect": "Cu as an interstitial, or on a site beside an interstitial Mo atom", "searched": {"PET-MAD": {"starts": 68, "forms": 6, "paths": 140}, "r²SCAN": {"forms": 2, "paths": 15, "further_tops_looked_at": 6}}, "forms": [{"form": "A", "Cu": {"neighbours_A": {"Mo": [2.21, 2.22, 2.22, 2.22, 2.8, 2.82, 2.82, 2.83]}, "next_atom_beyond_those_A": 3.63, "Voronoi_volume_A3": 12.6, "from_the_nearest_Mo_site_A": 1.75, "Bader_charge_e": -0.69}, "over_the_lowest_form_eV": {"r²SCAN": 0.0}}], "lowest_form_over_the_lowest_state_of_Cu_here_eV": {"r²SCAN": 5.48, "PBEsol": 5.53, "RPBE": 5.32}, "main_hops": [{"hop": 1, "between_forms": ["A", "A"], "atoms_that_move_A": [["Cu", 4.04]], "Cu_at_the_top": {"neighbours_A": {"Mo": [2.17, 2.19, 2.23, 2.43, 2.43, 2.74]}, "next_atom_beyond_those_A": 3.13, "Voronoi_volume_A3": 12.7, "Bader_charge_e": -0.72}, "top_over_its_two_ends_eV": {"r²SCAN": [0.13, 0.13]}, "top_over_the_lowest_form_eV": {"r²SCAN": 0.13}}], "lowest_route_in_any_direction": {"hops_in_a_repeat": 2, "repeat_A": 6.3, "highest_hop": 1, "migration_barrier_eV": {"r²SCAN": 0.13, "PBEsol": 0.13, "RPBE": 0.13}}}], "at_the_boundary": [{"defect": "Cu on a site", "searched": {"PET-MAD": {"starts": 28, "forms": 13}, "r²SCAN": {"forms": 2}}, "forms": [{"form": "A", "Cu": {"height_A": 0.09, "neighbours_A": {"Mo": [2.52, 2.55, 2.63, 2.63, 2.65, 2.65, 2.66, 2.84, 2.85, 2.95, 2.95]}, "next_atom_beyond_those_A": 4.2, "Voronoi_volume_A3": 14.3, "from_the_nearest_Mo_site_A": 0.05, "Bader_charge_e": -0.67}, "over_the_lowest_form_eV": {"r²SCAN": 0.0}}, {"form": "B", "Cu": {"height_A": 0.11, "neighbours_A": {"Mo": [2.54, 2.54, 2.64, 2.64, 2.64, 2.64, 2.65, 2.84, 2.86, 2.95, 2.95]}, "next_atom_beyond_those_A": 4.21, "Voronoi_volume_A3": 14.3, "from_the_nearest_Mo_site_A": 0.06, "Bader_charge_e": -0.67}, "over_the_lowest_form_eV": {"r²SCAN": 0.01}}], "lowest_form_over_the_lowest_state_of_Cu_here_eV": {"r²SCAN": 0.0, "PBEsol": 0.0, "RPBE": 0.0}}, {"defect": "Cu in place of Mo, with one Mo vacancy", "searched": {"PET-MAD": {"starts": 284, "forms": 276, "paths": 372}, "r²SCAN": {"forms": 23, "paths": 11, "further_tops_looked_at": 19}}, "forms": [{"form": "A", "Cu": {"height_A": 0.1, "neighbours_A": {"Mo": [2.51, 2.56, 2.61, 2.62, 2.65, 2.65, 2.65, 2.79, 2.82, 2.97, 2.98]}, "next_atom_beyond_those_A": 4.12, "Voronoi_volume_A3": 14.1, "from_the_nearest_Mo_site_A": 0.13, "Bader_charge_e": -0.65}, "emptiest_Mo_site_before_it_was_emptied": {"height_A": 0.08, "neighbours_A": {"Mo": [2.55, 2.6, 2.64, 2.67, 2.67, 2.67, 2.67, 2.96, 2.97, 3.07, 3.07]}, "next_atom_beyond_those_A": 4.21, "Voronoi_volume_A3": 15.1}, "nearest_atom_to_that_site_now_A": 2.16, "Cu_to_that_A": 5.11, "over_the_lowest_form_eV": {"r²SCAN": 0.0}}, {"form": "B", "Cu": {"height_A": 1.51, "neighbours_A": {"Mo": [2.52, 2.58, 2.58, 2.63, 2.68, 2.75, 2.81, 2.84, 2.95, 3.09]}, "next_atom_beyond_those_A": 3.38, "Voronoi_volume_A3": 15.8, "from_the_nearest_Mo_site_A": 0.16, "Bader_charge_e": -0.59}, "emptiest_Mo_site_before_it_was_emptied": {"height_A": 0.08, "neighbours_A": {"Mo": [2.55, 2.6, 2.64, 2.67, 2.67, 2.67, 2.67, 2.96, 2.97, 3.07, 3.07]}, "next_atom_beyond_those_A": 4.21, "Voronoi_volume_A3": 15.1}, "nearest_atom_to_that_site_now_A": 2.24, "Cu_to_that_A": 2.6, "over_the_lowest_form_eV": {"r²SCAN": 0.35}}, {"form": "C", "Cu": {"height_A": 0.14, "neighbours_A": {"Mo": [2.52, 2.52, 2.54, 2.61, 2.65, 2.66, 2.73, 2.85, 2.96, 3.0]}, "next_atom_beyond_those_A": 4.02, "Voronoi_volume_A3": 15.2, "from_the_nearest_Mo_site_A": 0.11, "Bader_charge_e": -0.67}, "emptiest_Mo_site_before_it_was_emptied": {"height_A": 1.47, "neighbours_A": {"Mo": [2.63, 2.64, 2.67, 2.67, 2.68, 2.68, 2.73, 2.85, 3.07, 3.17, 3.17, 3.29, 3.29]}, "next_atom_beyond_those_A": 4.32, "Voronoi_volume_A3": 15.7}, "nearest_atom_to_that_site_now_A": 2.38, "Cu_to_that_A": 2.64, "over_the_lowest_form_eV": {"r²SCAN": 0.38}}, {"form": "D", "Cu": {"height_A": 1.17, "neighbours_A": {"Mo": [2.67, 2.67, 2.69, 2.73, 2.8, 2.8, 2.85, 2.96, 2.96, 3.19]}, "next_atom_beyond_those_A": 3.56, "Voronoi_volume_A3": 17.8, "from_the_nearest_Mo_site_A": 0.91, "Bader_charge_e": -0.41}, "emptiest_Mo_site_before_it_was_emptied": {"height_A": 1.94, "neighbours_A": {"Mo": [2.55, 2.64, 2.66, 2.7, 2.7, 2.79, 3.1, 3.1, 3.13, 3.19, 3.19, 3.21, 3.21]}, "next_atom_beyond_those_A": 4.03, "Voronoi_volume_A3": 16.7}, "nearest_atom_to_that_site_now_A": 1.77, "Cu_to_that_A": 1.81, "over_the_lowest_form_eV": {"r²SCAN": 0.78}}, {"form": "E", "Cu": {"height_A": 2.05, "neighbours_A": {"Mo": [2.52, 2.58, 2.62, 2.65, 2.65, 2.79, 2.96, 2.99, 3.0, 3.15]}, "next_atom_beyond_those_A": 3.2, "Voronoi_volume_A3": 16.0, "from_the_nearest_Mo_site_A": 0.12, "Bader_charge_e": -0.45}, "emptiest_Mo_site_before_it_was_emptied": {"height_A": 0.08, "neighbours_A": {"Mo": [2.55, 2.6, 2.64, 2.67, 2.67, 2.67, 2.67, 2.96, 2.97, 3.07, 3.07]}, "next_atom_beyond_those_A": 4.21, "Voronoi_volume_A3": 15.1}, "nearest_atom_to_that_site_now_A": 2.12, "Cu_to_that_A": 4.44, "over_the_lowest_form_eV": {"r²SCAN": 0.88}}, {"form": "F", "Cu": {"height_A": 2.04, "neighbours_A": {"Mo": [2.53, 2.6, 2.62, 2.67, 2.67, 2.79, 2.95, 2.99, 2.99, 3.02, 3.04, 3.19, 3.19]}, "next_atom_beyond_those_A": 4.02, "Voronoi_volume_A3": 15.5, "from_the_nearest_Mo_site_A": 0.11, "Bader_charge_e": -0.45}, "emptiest_Mo_site_before_it_was_emptied": {"height_A": 1.47, "neighbours_A": {"Mo": [2.63, 2.64, 2.67, 2.67, 2.68, 2.68, 2.73, 2.85, 3.07, 3.17, 3.17, 3.29, 3.29]}, "next_atom_beyond_those_A": 4.32, "Voronoi_volume_A3": 15.7}, "nearest_atom_to_that_site_now_A": 2.31, "Cu_to_that_A": 4.42, "over_the_lowest_form_eV": {"r²SCAN": 1.3}}], "lowest_form_over_the_lowest_state_of_Cu_here_eV": {"r²SCAN": 1.51, "PBEsol": 1.53, "RPBE": 1.44}, "main_hops": [{"hop": 1, "between_forms": ["A", "one that isn't listed"], "atoms_that_move_A": [["Mo", 2.27], ["Mo", 1.07]], "Mo_at_the_top": {"height_A": 0.87, "neighbours_A": {"Mo": [2.39, 2.48, 2.61, 2.71, 2.84, 3.01]}, "next_atom_beyond_those_A": 3.08, "Voronoi_volume_A3": 17.6, "Bader_charge_e": -0.1}, "top_over_the_lowest_form_eV": {"r²SCAN": 1.15}}, {"hop": 2, "between_forms": ["C", "B"], "atoms_that_move_A": [["Cu", 2.57]], "Cu_at_the_top": {"height_A": 0.78, "neighbours_A": {"Mo": [2.41, 2.47, 2.52, 2.72, 2.73, 3.0, 3.01]}, "next_atom_beyond_those_A": 3.13, "Voronoi_volume_A3": 16.9, "Bader_charge_e": -0.49}, "top_over_its_two_ends_eV": {"r²SCAN": [0.79, 0.82]}, "top_over_the_lowest_form_eV": {"r²SCAN": 1.17}}, {"hop": 3, "between_forms": ["one that isn't listed", "one that isn't listed"], "atoms_that_move_A": [["Mo", 2.2], ["Mo", 1.12]], "Mo_at_the_top": {"height_A": 0.91, "neighbours_A": {"Mo": [2.43, 2.44, 2.61, 2.76, 2.81, 2.99, 3.03]}, "next_atom_beyond_those_A": 3.18, "Voronoi_volume_A3": 17.4, "Bader_charge_e": -0.12}, "top_over_the_lowest_form_eV": {"r²SCAN": 1.18}}, {"hop": 4, "between_forms": ["E", "D"], "atoms_that_move_A": [["Mo", 2.47], ["Cu", 1.88]], "Cu_at_the_top": {"height_A": 1.71, "neighbours_A": {"Mo": [2.59, 2.61, 2.78, 2.83, 2.86, 2.89, 2.9, 2.93, 3.18]}, "next_atom_beyond_those_A": 3.28, "Voronoi_volume_A3": 18.0, "Bader_charge_e": -0.33}, "top_over_its_two_ends_eV": {"r²SCAN": [1.01, 1.11]}, "top_over_the_lowest_form_eV": {"r²SCAN": 1.89}}, {"hop": 5, "between_forms": ["F", "E"], "atoms_that_move_A": [["Mo", 2.18]], "Mo_at_the_top": {"height_A": 0.83, "neighbours_A": {"Mo": [2.38, 2.5, 2.63, 2.71, 2.84, 2.99]}, "next_atom_beyond_those_A": 3.13, "Voronoi_volume_A3": 17.6, "Bader_charge_e": -0.11}, "top_over_its_two_ends_eV": {"r²SCAN": [0.63, 1.06]}, "top_over_the_lowest_form_eV": {"r²SCAN": 1.94}}], "lowest_route_along_[1-10]": {"hops_in_a_repeat": 12, "repeat_A": {"[1-10]": 4.46, "[22-1]": 0.0}, "highest_hop": 3, "migration_barrier_eV": {"r²SCAN": 1.18, "PBEsol": 1.07, "RPBE": 1.03}}, "lowest_route_along_[22-1]": {"hops_in_a_repeat": 17, "repeat_A": {"[1-10]": 2.23, "[22-1]": 4.73}, "highest_hop": 5, "migration_barrier_eV": {"r²SCAN": 1.94, "PBEsol": 1.77, "RPBE": 1.68}}}, {"defect": "Cu as an interstitial, or on a site beside an interstitial Mo atom", "searched": {"PET-MAD": {"starts": 202, "forms": 99, "paths": 1686}, "r²SCAN": {"forms": 22, "paths": 15, "further_tops_looked_at": 127}}, "forms": [{"form": "A", "Cu": {"height_A": 0.1, "neighbours_A": {"Mo": [2.39, 2.46, 2.47, 2.47, 2.49, 2.52, 2.7]}, "next_atom_beyond_those_A": 3.07, "Voronoi_volume_A3": 14.3, "from_the_nearest_Mo_site_A": 1.56, "Bader_charge_e": -0.62}, "host_atoms_well_off_their_sites": 1, "over_the_lowest_form_eV": {"r²SCAN": 0.0}}, {"form": "B", "Cu": {"height_A": 0.1, "neighbours_A": {"Mo": [2.39, 2.46, 2.47, 2.47, 2.48, 2.52, 2.7]}, "next_atom_beyond_those_A": 3.07, "Voronoi_volume_A3": 14.3, "from_the_nearest_Mo_site_A": 1.56, "Bader_charge_e": -0.62}, "host_atoms_well_off_their_sites": 1, "over_the_lowest_form_eV": {"r²SCAN": 0.0}}, {"form": "C", "Cu": {"height_A": 0.09, "neighbours_A": {"Mo": [2.39, 2.46, 2.47, 2.47, 2.49, 2.52, 2.7]}, "next_atom_beyond_those_A": 3.07, "Voronoi_volume_A3": 14.3, "from_the_nearest_Mo_site_A": 1.56, "Bader_charge_e": -0.62}, "host_atoms_well_off_their_sites": 1, "over_the_lowest_form_eV": {"r²SCAN": 0.02}}, {"form": "D", "Cu": {"height_A": 1.4, "neighbours_A": {"Mo": [2.27, 2.35, 2.51, 2.52, 2.57, 2.67, 2.77, 2.99, 3.0]}, "next_atom_beyond_those_A": 3.37, "Voronoi_volume_A3": 14.1, "from_the_nearest_Mo_site_A": 1.1, "Bader_charge_e": -0.62}, "Mo_atom_farthest_off_a_site": {"height_A": 0.86, "neighbours_A": {"Cu": [2.27], "Mo": [2.52, 2.58, 2.59, 2.7, 2.78, 2.87]}, "next_atom_beyond_those_A": 3.12, "Voronoi_volume_A3": 15.5, "from_the_nearest_Mo_site_A": 1.17}, "Cu_to_that_A": 2.27, "host_atoms_well_off_their_sites": 1, "over_the_lowest_form_eV": {"r²SCAN": 0.69}}, {"form": "E", "Cu": {"height_A": 1.54, "neighbours_A": {"Mo": [2.56, 2.62, 2.63, 2.73, 2.73, 2.74, 2.76, 2.89, 2.91, 2.91, 2.98]}, "next_atom_beyond_those_A": 3.64, "Voronoi_volume_A3": 15.6, "from_the_nearest_Mo_site_A": 0.16, "Bader_charge_e": -0.52}, "Mo_atom_farthest_off_a_site": {"height_A": 0.66, "neighbours_A": {"Mo": [2.34, 2.47, 2.55, 2.65, 2.65, 2.84, 2.94, 2.95, 2.95]}, "next_atom_beyond_those_A": 3.13, "Voronoi_volume_A3": 15.1, "from_the_nearest_Mo_site_A": 1.59}, "Cu_to_that_A": 4.79, "host_atoms_well_off_their_sites": 2, "over_the_lowest_form_eV": {"r²SCAN": 1.55}}, {"form": "F", "Cu": {"height_A": 1.23, "neighbours_A": {"Mo": [2.41, 2.58, 2.58, 2.7, 2.7, 2.71, 2.71]}, "next_atom_beyond_those_A": 3.02, "Voronoi_volume_A3": 15.4, "from_the_nearest_Mo_site_A": 0.64, "Bader_charge_e": -0.56}, "Mo_atom_farthest_off_a_site": {"height_A": 1.35, "neighbours_A": {"Mo": [2.34, 2.48, 2.57, 2.57, 2.72, 2.86, 2.86], "Cu": [2.58]}, "next_atom_beyond_those_A": 3.3, "Voronoi_volume_A3": 15.1, "from_the_nearest_Mo_site_A": 1.22}, "Cu_to_that_A": 2.58, "host_atoms_well_off_their_sites": 2, "over_the_lowest_form_eV": {"r²SCAN": 1.59}}, {"form": "G", "Cu": {"height_A": 1.55, "neighbours_A": {"Mo": [2.56, 2.65, 2.65, 2.7, 2.7, 2.73, 2.76, 2.82, 2.85, 2.86, 3.02]}, "next_atom_beyond_those_A": 3.78, "Voronoi_volume_A3": 15.4, "from_the_nearest_Mo_site_A": 0.25, "Bader_charge_e": -0.56}, "Mo_atom_farthest_off_a_site": {"height_A": 0.94, "neighbours_A": {"Mo": [2.26, 2.52, 2.58, 2.58, 2.66, 2.79, 2.8]}, "next_atom_beyond_those_A": 3.13, "Voronoi_volume_A3": 15.3, "from_the_nearest_Mo_site_A": 1.25}, "Cu_to_that_A": 5.58, "host_atoms_well_off_their_sites": 2, "over_the_lowest_form_eV": {"r²SCAN": 1.83}}], "lowest_form_over_the_lowest_state_of_Cu_here_eV": {"r²SCAN": 0.74, "PBEsol": 0.71, "RPBE": 0.63}, "main_hops": [{"hop": 1, "between_forms": ["D", "A"], "atoms_that_move_A": [["Cu", 2.0], ["Mo", 1.29]], "Cu_at_the_top": {"height_A": 0.99, "neighbours_A": {"Mo": [2.26, 2.34, 2.54, 2.62, 2.71, 2.8, 2.85]}, "next_atom_beyond_those_A": 2.92, "Voronoi_volume_A3": 14.9, "Bader_charge_e": -0.51}, "top_over_its_two_ends_eV": {"r²SCAN": [0.36, 1.05]}, "top_over_the_lowest_form_eV": {"r²SCAN": 1.05}}, {"hop": 2, "between_forms": ["C", "F"], "atoms_that_move_A": [["Mo", 1.94], ["Cu", 1.81], ["Mo", 0.93]], "Cu_at_the_top": {"height_A": 1.23, "neighbours_A": {"Mo": [2.41, 2.58, 2.58, 2.7, 2.7, 2.71, 2.71]}, "next_atom_beyond_those_A": 3.02, "Voronoi_volume_A3": 15.4, "Bader_charge_e": -0.56}, "top": "Its higher end, as no barrier was found between the two.", "top_over_its_two_ends_eV": {"r²SCAN": [1.57, 0.0]}, "top_over_the_lowest_form_eV": {"r²SCAN": 1.59}}, {"hop": 3, "between_forms": ["G", "E"], "atoms_that_move_A": [["Mo", 1.47], ["Mo", 1.45]], "Mo_at_the_top": {"height_A": 1.22, "neighbours_A": {"Mo": [2.37, 2.6, 2.68, 2.68, 2.68, 2.8, 2.81, 3.02, 3.02]}, "next_atom_beyond_those_A": 3.17, "Voronoi_volume_A3": 15.8, "Bader_charge_e": -0.12}, "top_over_its_two_ends_eV": {"r²SCAN": [0.54, 0.81]}, "top_over_the_lowest_form_eV": {"r²SCAN": 2.37}}], "lowest_route_along_[1-10]": {"hops_in_a_repeat": 3, "repeat_A": {"[1-10]": 4.46, "[22-1]": 0.0}, "highest_hop": 1, "migration_barrier_eV": {"r²SCAN": 1.05, "PBEsol": 1.06, "RPBE": 1.01}}, "lowest_route_along_[22-1]": {"hops_in_a_repeat": 8, "repeat_A": {"[1-10]": 2.23, "[22-1]": 4.73}, "highest_hop": 3, "migration_barrier_eV": {"r²SCAN": 2.37, "PBEsol": 2.3, "RPBE": 2.22}}}], "result": {"in the perfect crystal": {"carried_in_r²SCAN_by": "Cu in place of Mo, with one Mo vacancy", "activation_energy_eV": {"r²SCAN": 4.23, "PBEsol": 4.05, "RPBE": 3.81}}, "along [1-10]": {"carried_in_r²SCAN_by": "Cu as an interstitial, or on a site beside an interstitial Mo atom", "activation_energy_eV": {"r²SCAN": 1.79, "PBEsol": 1.78, "RPBE": 1.64}}, "along [22-1]": {"carried_in_r²SCAN_by": "Cu as an interstitial, or on a site beside an interstitial Mo atom", "activation_energy_eV": {"r²SCAN": 3.11, "PBEsol": 3.01, "RPBE": 2.85}}, "segregation_energy_eV_negative_if_bound": {"r²SCAN": -1.08, "PBEsol": -1.02, "RPBE": -0.87}, "easiest_top_over_the_lowest_state_in_the_perfect_crystal_eV": {"r²SCAN": 0.71, "PBEsol": 0.76, "RPBE": 0.77}, "easiest_direction_less_the_perfect_crystal_eV": {"r²SCAN": -2.45, "PBEsol": -2.28, "RPBE": -2.17}, "agreement": "The methods agree on the sign. In r²SCAN, PBEsol and RPBE the activation energy is lower along the boundary. They span 0.28 eV, or 11% of the largest.", "with_the_segregation_energy_counted": {"about": "That difference plus the segregation energy is the change in the activation energy of the flux of Cu, while it's dilute and in equilibrium with the perfect crystal. A strongly bound one soon fills its sites, and then gains less.", "easiest_direction_less_the_perfect_crystal_eV": {"r²SCAN": -3.52, "PBEsol": -3.3, "RPBE": -3.04}, "agreement": "The methods agree on the sign. In r²SCAN, PBEsol and RPBE that flux has a lower activation energy along the boundary. They span 0.48 eV, or 14% of the largest."}, "log10_rates": {"about": "The common logarithm of (kT/h) exp(−E/kT), per second, with that activation energy as E. The prefactor is assumed, and entropies and correlation are left out, so it may be off by a few powers of ten.", "at_100_C": {"easiest direction": {"r²SCAN": -11.3, "PBEsol": -11.2, "RPBE": -9.3, "spread": 2.0}, "perfect crystal": {"r²SCAN": -44.2, "PBEsol": -41.8, "RPBE": -38.6, "spread": 5.6}}, "at_400_C": {"easiest direction": {"r²SCAN": -0.3, "PBEsol": -0.2, "RPBE": 0.9, "spread": 1.2}, "perfect crystal": {"r²SCAN": -18.5, "PBEsol": -17.2, "RPBE": -15.4, "spread": 3.1}}}}, "structures": {"of": "Cu as an interstitial, or on a site beside an interstitial Mo atom, at the boundary, relaxed in r²SCAN", "cell_A": [[8.9117, 0.0, 0.0], [0.0, 9.4523, 0.0], [0.0, 0.0, 27.2938]], "boundary_at_z_A": 13.65, "symbols": "Mo Mo Mo Mo Mo Mo Mo Mo Mo Mo Mo Mo Mo Mo Mo Mo Mo Mo Mo Mo Mo Mo Mo Mo Mo Mo Mo Mo Mo Mo Mo Mo Mo Mo Mo Mo Mo Mo Mo Mo Mo Mo Mo Mo Mo Mo Mo Mo Mo Mo Mo Mo Mo Mo Mo Mo Mo Mo Mo Mo Mo Mo Mo Mo Mo Mo Mo Mo Mo Mo Mo Mo Mo Mo Mo Mo Mo Mo Mo Mo Mo Mo Mo Mo Mo Mo Mo Mo Mo Mo Mo Mo Mo Mo Mo Mo Mo Mo Mo Mo Mo Mo Mo Mo Mo Mo Mo Mo Mo Mo Mo Mo Mo Mo Mo Mo Mo Mo Mo Mo Mo Mo Mo Mo Mo Mo Mo Mo Mo Mo Mo Mo Mo Mo Mo Mo Mo Mo Mo Mo Mo Mo Mo Mo Cu", "lowest_form_A": [[1.11, 3.7, 0.08], [1.11, 1.07, 0.3], [-1.11, 3.19, 1.47], [3.34, 0.53, 25.36], [-1.11, 3.08, 26.03], [5.57, 3.7, 0.08], [5.57, 1.07, 0.3], [3.34, 3.19, 1.47], [7.8, 0.53, 25.36], [3.34, 3.08, 26.03], [3.34, 8.43, 0.08], [3.34, 5.8, 0.3], [1.11, 7.92, 1.47], [5.57, 5.26, 25.36], [1.11, 7.8, 26.03], [7.8, 8.43, 0.08], [7.8, 5.8, 0.3], [5.57, 7.92, 1.47], [10.03, 5.26, 25.36], [5.57, 7.8, 26.03], [3.34, 0.62, 2.08], [1.12, 2.66, 2.85], [1.12, 0.06, 3.54], [3.34, 2.12, 4.34], [1.12, 4.25, 5.03], [1.12, 1.62, 5.79], [-1.11, 3.72, 6.5], [3.35, 1.08, 7.3], [1.12, 3.19, 8.0], [1.12, 0.57, 8.72], [-1.11, 2.68, 9.46], [3.35, 0.03, 10.25], [1.12, 2.15, 10.97], [-1.12, 4.15, 11.67], [3.35, 1.63, 12.38], [1.1, 1.03, 13.74], [1.11, 3.63, 13.99], [3.34, 1.54, 15.13], [-1.13, 4.09, 15.78], [1.12, 2.07, 16.55], [1.11, 4.65, 17.24], [-1.12, 2.6, 18.03], [1.12, 0.49, 18.77], [1.12, 3.1, 19.49], [3.34, 0.99, 20.2], [-1.12, 3.63, 20.99], [1.11, 1.53, 21.71], [1.11, 4.14, 22.45], [3.34, 2.02, 23.16], [-1.11, 4.68, 23.95], [1.12, 2.56, 24.66], [7.8, 0.62, 2.08], [5.57, 2.66, 2.85], [5.57, 0.06, 3.55], [7.8, 2.12, 4.33], [5.57, 4.25, 5.03], [5.57, 1.62, 5.79], [3.35, 3.72, 6.51], [7.79, 1.08, 7.29], [5.57, 3.19, 8.01], [5.57, 0.57, 8.73], [3.34, 2.68, 9.48], [7.8, 0.04, 10.23], [5.57, 2.15, 10.97], [3.35, 4.17, 11.74], [7.84, 1.64, 12.36], [5.62, 1.08, 13.74], [5.55, 3.7, 13.95], [7.83, 1.56, 15.13], [3.34, 4.1, 15.72], [5.57, 2.07, 16.53], [5.56, 4.66, 17.23], [3.34, 2.6, 18.02], [5.57, 0.48, 18.76], [5.56, 3.1, 19.49], [7.79, 0.99, 20.21], [3.34, 3.63, 20.99], [5.57, 1.52, 21.7], [5.57, 4.14, 22.44], [7.8, 2.02, 23.16], [3.34, 4.68, 23.95], [5.57, 2.56, 24.66], [5.57, 5.35, 2.08], [3.34, 7.38, 2.85], [3.34, 4.78, 3.55], [5.57, 6.85, 4.34], [3.34, 8.97, 5.03], [3.34, 6.34, 5.8], [1.12, 8.45, 6.5], [5.57, 5.8, 7.3], [3.34, 7.92, 8.0], [3.34, 5.29, 8.77], [1.12, 7.4, 9.46], [5.56, 4.73, 10.25], [3.34, 6.87, 10.98], [1.07, 8.94, 11.56], [5.59, 6.3, 12.35], [3.3, 5.8, 13.73], [4.2, 8.38, 13.74], [5.58, 6.24, 15.14], [1.07, 8.88, 15.93], [3.34, 6.81, 16.5], [3.35, 9.4, 17.26], [1.11, 7.32, 18.04], [3.34, 5.2, 18.7], [3.34, 7.82, 19.49], [5.56, 5.72, 20.2], [1.11, 8.36, 21.0], [3.34, 6.24, 21.69], [3.34, 8.87, 22.45], [5.57, 6.75, 23.16], [1.11, 9.41, 23.95], [3.34, 7.28, 24.66], [10.03, 5.35, 2.08], [7.8, 7.38, 2.85], [7.8, 4.78, 3.54], [10.03, 6.85, 4.33], [7.8, 8.97, 5.03], [7.8, 6.34, 5.79], [5.57, 8.45, 6.5], [10.03, 5.8, 7.29], [7.8, 7.91, 7.98], [7.8, 5.28, 8.74], [5.58, 7.39, 9.46], [10.03, 4.72, 10.23], [7.8, 6.85, 10.94], [5.65, 8.93, 11.62], [9.96, 6.22, 12.3], [7.79, 5.71, 13.72], [7.68, 8.33, 13.86], [9.96, 6.19, 15.18], [5.64, 8.87, 15.86], [7.79, 6.78, 16.54], [7.8, 9.4, 17.26], [5.57, 7.31, 18.04], [7.79, 5.19, 18.73], [7.8, 7.82, 19.5], [10.03, 5.71, 20.2], [5.57, 8.36, 21.0], [7.8, 6.24, 21.7], [7.8, 8.87, 22.45], [10.03, 6.75, 23.16], [5.57, 9.41, 23.95], [7.8, 7.28, 24.66], [1.83, -1.38, 13.74]], "top_of_the_easiest_route_A": [[1.11, 3.7, 0.08], [1.11, 1.07, 0.3], [-1.11, 3.19, 1.47], [3.34, 0.53, 25.36], [-1.11, 3.08, 26.03], [5.57, 3.7, 0.08], [5.57, 1.07, 0.3], [3.34, 3.19, 1.47], [7.8, 0.53, 25.36], [3.34, 3.08, 26.03], [3.34, 8.43, 0.08], [3.34, 5.8, 0.3], [1.11, 7.92, 1.47], [5.57, 5.26, 25.36], [1.11, 7.8, 26.03], [7.8, 8.43, 0.08], [7.8, 5.8, 0.3], [5.57, 7.92, 1.47], [10.03, 5.26, 25.36], [5.57, 7.8, 26.03], [3.36, 0.63, 2.08], [1.14, 2.66, 2.85], [1.15, 0.06, 3.54], [3.39, 2.13, 4.33], [1.17, 4.26, 5.03], [1.18, 1.63, 5.79], [-1.04, 3.74, 6.5], [3.42, 1.09, 7.28], [1.2, 3.21, 7.99], [1.2, 0.57, 8.75], [-0.99, 2.7, 9.47], [3.45, 0.02, 10.22], [1.25, 2.13, 10.93], [-0.98, 4.2, 11.66], [3.45, 1.54, 12.33], [1.08, 1.02, 13.75], [1.93, 3.74, 13.01], [3.26, 1.55, 15.1], [-1.44, 4.15, 15.96], [1.02, 2.0, 16.6], [1.0, 4.64, 17.25], [-1.23, 2.57, 18.07], [1.03, 0.44, 18.74], [1.03, 3.08, 19.5], [3.27, 0.97, 20.2], [-1.17, 3.62, 21.0], [1.06, 1.51, 21.7], [1.07, 4.13, 22.45], [3.31, 2.01, 23.16], [-1.14, 4.68, 23.95], [1.1, 2.55, 24.66], [7.82, 0.63, 2.08], [5.6, 2.66, 2.85], [5.61, 0.06, 3.54], [7.85, 2.13, 4.34], [5.63, 4.26, 5.03], [5.64, 1.63, 5.79], [3.42, 3.74, 6.5], [7.88, 1.09, 7.3], [5.67, 3.2, 7.98], [5.67, 0.58, 8.75], [3.47, 2.67, 9.42], [7.9, 0.05, 10.27], [5.7, 2.16, 10.96], [3.66, 4.25, 11.52], [7.87, 1.66, 12.4], [5.59, 1.01, 13.72], [5.41, 3.63, 13.96], [7.68, 1.49, 15.18], [3.24, 4.12, 15.78], [5.43, 2.03, 16.54], [5.41, 4.66, 17.27], [3.24, 2.57, 18.03], [5.48, 0.45, 18.73], [5.48, 3.08, 19.5], [7.73, 0.97, 20.21], [3.28, 3.62, 21.0], [5.52, 1.51, 21.7], [5.53, 4.13, 22.45], [7.76, 2.01, 23.17], [3.32, 4.68, 23.95], [5.56, 2.55, 24.66], [5.59, 5.35, 2.07], [3.37, 7.39, 2.85], [3.38, 4.79, 3.54], [5.62, 6.86, 4.33], [3.4, 8.98, 5.03], [3.41, 6.36, 5.79], [1.19, 8.46, 6.51], [5.66, 5.83, 7.28], [3.43, 7.93, 8.0], [3.45, 5.32, 8.72], [1.21, 7.42, 9.48], [5.75, 4.79, 10.2], [3.46, 6.93, 10.97], [1.19, 8.95, 11.72], [5.71, 6.37, 12.36], [3.39, 5.82, 13.73], [3.27, 8.43, 14.05], [5.51, 6.3, 15.11], [1.03, 8.81, 15.74], [3.24, 6.78, 16.52], [3.25, 9.36, 17.24], [1.02, 7.3, 18.02], [3.24, 5.18, 18.74], [3.26, 7.81, 19.49], [5.5, 5.7, 20.21], [1.05, 8.35, 20.99], [3.29, 6.24, 21.7], [3.3, 8.86, 22.45], [5.53, 6.74, 23.16], [1.09, 9.4, 23.95], [3.33, 7.28, 24.66], [10.04, 5.35, 2.08], [7.82, 7.39, 2.85], [7.84, 4.79, 3.54], [10.07, 6.86, 4.33], [7.86, 8.98, 5.04], [7.87, 6.35, 5.8], [5.64, 8.46, 6.51], [10.11, 5.83, 7.28], [7.89, 7.93, 8.01], [7.9, 5.31, 8.75], [5.68, 7.43, 9.47], [10.15, 4.79, 10.23], [7.92, 6.9, 10.99], [5.68, 8.92, 11.69], [10.12, 6.41, 12.38], [7.8, 5.69, 13.76], [7.81, 8.32, 13.92], [9.95, 6.22, 15.13], [5.48, 8.83, 15.77], [7.7, 6.78, 16.55], [7.7, 9.36, 17.24], [5.48, 7.31, 18.02], [7.71, 5.2, 18.78], [7.72, 7.81, 19.5], [9.96, 5.7, 20.2], [5.51, 8.35, 20.99], [7.74, 6.24, 21.71], [7.76, 8.86, 22.45], [9.99, 6.74, 23.16], [5.55, 9.4, 23.95], [7.78, 7.28, 24.66], [0.37, 3.49, 14.64]]}, "run_times": ["search for forms and paths on the learned potential PET-MAD, 59 runs (127 to 145 atoms): 2 to 2,332 s each on 8 vCPUs (AMD EPYC, AMD EPYC 9755, Intel Xeon).", "search for forms and paths on the learned potential PET-MAD, 3 runs (143 to 145 atoms): 52 to 4,482 s each on 16 vCPUs (AMD EPYC, AMD EPYC 9755, Intel Xeon).", "force constants on the learned potential PET-MAD, from which DFT's optimiser starts, 34 runs (143 to 145 atoms): 29 to 201 s each on 8 vCPUs (AMD EPYC, AMD EPYC 9755, Intel Xeon).", "r²SCAN relaxations of forms, paths and saddles in the DFT code, 45 runs (143 to 145 atoms): 23 to 256 s each on one H100.", "r²SCAN single point, with a search for lower electronic states, in the DFT code, 30 runs (127 to 145 atoms): 35 to 64 s each on one H100.", "PBEsol stresses of the perfect crystal, for its lattice, in the DFT code (1 atoms): 5 s on 16 vCPUs (AMD EPYC).", "PBEsol single point, with a search for lower electronic states, in the DFT code, 17 runs (127 to 145 atoms): 23 to 38 s each on one H100.", "RPBE stresses of the perfect crystal, for its lattice, in the DFT code (1 atoms): 4 s on 16 vCPUs (AMD EPYC).", "RPBE single point, with a search for lower electronic states, in the DFT code, 17 runs (127 to 145 atoms): 14 to 52 s each on one H100.", "r²SCAN single point, with a search for lower electronic states, in the DFT code (144 atoms): 53 s on one H200.", "r²SCAN relaxations of forms, paths and saddles in the DFT code, 29 runs (127 to 129 atoms): 43 to 10,840 s each on 8 vCPUs (AMD EPYC, AMD EPYC 9755, Intel Xeon, Intel Xeon 6975P-C).", "r²SCAN single point, with a search for lower electronic states, in the DFT code (128 atoms): 265 s on 16 vCPUs (AMD EPYC).", "PBEsol single point, with a search for lower electronic states, in the DFT code (128 atoms): 26 s on one H200.", "RPBE single point, with a search for lower electronic states, in the DFT code (128 atoms): 15 s on one H200."]}